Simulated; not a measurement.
{"fragment": "CH3CCC", "formula": "C4H3", "face": "CoSi₂(110)", "about": "Part of a network of reactions for the thermal atomic layer deposition of CoSi2 on itself. The slab was cut from the crystal at rev-vdW-DF2's lattice (a = 5.349 Å), and is 7.6 Å thick, with its lowest 60% of atoms held and Co and Si outermost. In rev-vdW-DF2 its surface energy is 16% above that of the lowest face that was tried, (111), at chemical potentials midway between those of the film's equilibria with its two neighbouring solids. In rev-vdW-DF2's tests of this slab with Cl, CO and an adatom, a finer k-mesh than the energies' moved an energy of adsorption by up to 0.03 eV (1.8%), a wider cell (where the site was the same) by 0.02 eV (1.3%), and more held layers by 0.03 eV (1.8%), where the percentages are of those energies' mean size.", "method": "Plane-wave PAW DFT. rev-vdW-DF2 made the structures and vibrations, from starts that learned potentials proposed, and r²SCAN+rVV10, optB88-vdW and RPBE are single points on those structures. optB88-vdW is close kin to rev-vdW-DF2, so their agreement shows little, and RPBE has no dispersion, so it binds large fragments too weakly. A star marks what is adsorbed. Each fragment is alone in its cell on a clean face, where a film that grows is crowded and rough. Energies are electronic, with no zero-point energy unless they say so. The slab is Co30Si60, with its lowest 54 atoms held, in a cell of 1.21 nm² by 25 Å, with a dipole correction. Its k-mesh is 2×2 shifted for structures and 3×3 shifted for energies, which are extrapolated from a Gaussian smearing of 0.2 eV. Each energy had a search for lower electronic states. rev-vdW-DF2's also tested for a magnet, and the other methods have spin only where it found one. Free molecules and solids were relaxed in rev-vdW-DF2 too, in cells and meshes of their own, and each method has one cutoff for them and the slab. Atoms count as bonded within 1.22 times the sum of their covalent radii plus 0.1 Å, and hollows of different stacking aren't told apart. Wavenumbers are with the slab held still, so by the reduced mass the stretch of a bond to one of its atoms is too low, by up to about half where that atom is much the lighter.", "search": "The learned potential PET-MAD relaxed 112 starts, which were made by docking it at random sites. It then tried 64 changes to the lowest. Another learned potential relaxed 144 more starts. DFT relaxed 5 of the proposed structures.", "known_errors": ["Against 9 binding energies of H, O and small molecules on Ru, Rh and Ir, derived from measurements, the mean absolute error was 0.33 eV (29% of the mean size) in rev-vdW-DF2, 0.49 (43%) in r²SCAN+rVV10, 0.33 (29%) in optB88-vdW and 0.29 (25%) in RPBE. In rev-vdW-DF2, all of them were too strong. RPBE's error is mostly that of NH₃ and two alkanes, which it binds too weakly or not at all. In rev-vdW-DF2, 7 differences between them of over 0.2 eV (0.61 on average) were 25% off, and 100% had the right sign. So rev-vdW-DF2 missed our pass mark (0.2 eV and 25%, with differences under 50% off and 85% right in sign). Trends between faces are barely tested. No measured case had a halogen, a precursor or a large ligand, or was on Mo or a compound.", "A random 75 early fragments were searched again, about three times as hard and from another seed. In rev-vdW-DF2 that found a state over 0.1 eV lower (3% of a mean formation energy) in 6 of them, by at most 0.8 eV. The larger ones among them had had about 50 to 65 starts on PET-MAD, where later ones have 112."], "first_starts_that_became_something_else_on_PET-MAD": {"cyclo[C(CH3)CC]*": 1}, "formation_energy_eV": {"reaction": "4 CH4(g) → CH3CCC* + 6.5 H2(g)", "rev-vdW-DF2": 4.87, "r²SCAN+rVV10": 5.26, "optB88-vdW": 4.87, "RPBE": 6.08, "range": "1.21 eV, 23% of their mean size (0.39 eV without RPBE)", "signs": "agree"}, "in_rev-vdW-DF2": {"bonded": "C to 1 Co and 1 Si (×2)", "bonds_to_the_slab_Å": {"C1–Si(s)": [1.89], "C1–Co(s)": [1.97], "C3–Si(s)": [1.93], "C3–Co(s)": [2.14]}, "own_bonds_Å": {"C1–C2": 1.28, "C2–C3": 1.37, "C3–C4": 1.52, "C4–H5": 1.1, "C4–H6": 1.1, "C4–H7": 1.1}, "bader_charge_e": -1.6, "bader_charges_e": {"C1": -0.73, "C2": -0.35, "C3": -0.62, "C4": 0.04, "H5": 0.01, "H6": 0.02, "H7": 0.02}, "work_function_eV": {"clean": 5.09, "with_it": 4.85}, "d_band_centre_of_the_bonded_atoms_when_clean_eV": -1.17, "largest_move_of_a_slab_atom_Å": 0.2, "wavenumbers_cm-1": "106 152 184 256 263 294 352 434 499 551 890 988 1048 1218 1350 1422 1429 1794 2927 2988 3018", "poses_and_their_eV_above_it_on_the_structures_mesh": [["C to 1 Co and 1 Si (×2)", 0.0], ["C to 1 Co and 1 Si (×2)", 0.06], ["C to 1 Co and 1 Si (×2); C to 2 Si", 0.11], ["C to 2 Si; C to 1 Si; C to 1 Co and 1 Si", 0.11]], "structure_Å": "C1 0.00 0.00 1.08; C2 -1.23 0.10 1.43; C3 -2.58 0.30 1.51; C4 -3.30 0.36 2.85; H5 -4.32 0.76 2.73; H6 -2.75 1.00 3.56; H7 -3.38 -0.65 3.29; Co(s) 1.37 1.01 0.09; Si(s) 0.81 -1.34 0.02; Co(s) -3.60 -0.93 0.10; Si(s) -3.12 1.40 0.02"}, "run_times": ["a search for a fragment's poses with the learned potential PET-MAD (97 atoms): 974 s on 16 vCPUs (Intel Xeon).", "relaxations with a learned potential, and not DFT (97 atoms): 27 s on one shared H100.", "rev-vdW-DF2 relaxation of a slab, 6 runs (90 to 97 atoms): 25 to 198 s each on 16 vCPUs (AMD EPYC, Intel Xeon).", "rev-vdW-DF2 single point on a slab, with a search for lower electronic states, 3 runs (90 to 97 atoms): 59 to 667 s each on 16 vCPUs (AMD EPYC, Intel Xeon).", "r²SCAN+rVV10 single point on a slab, with a search for lower electronic states, 2 runs (90 to 97 atoms): 132 to 256 s each on 16 vCPUs (AMD EPYC, Intel Xeon).", "optB88-vdW single point on a slab, with a search for lower electronic states, 2 runs (90 to 97 atoms): 96 to 154 s each on 16 vCPUs (Intel Xeon).", "RPBE single point on a slab, with a search for lower electronic states, 2 runs (90 to 97 atoms): 38 to 51 s each on 16 vCPUs (AMD EPYC).", "rev-vdW-DF2 force constants of an adsorbate by finite differences in the DFT code, 2 runs (97 atoms): 307 to 721 s each on 16 vCPUs (AMD EPYC, Intel Xeon)."]}